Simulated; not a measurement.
{"formula": "Be2GeSiAs4", "space_group": "I-4", "property": "Pockels effect", "method": {"name": "r²SCAN perturbation theory for χ⁽²⁾, the Raman tensors, the Born charges and the vibrations at Γ, in a clamped cell at 0 K and at low optical frequency", "program": "The DFT code, with our own scripts for combining those by Veithen, Gonze and Ghosez's formula", "known_error": "In our tests on three crystals whose gaps in r²SCAN are under 1.5 eV, CdSe's r was 0.9 times the measured one, GaAs's 1.4 times, and CuCl's had the wrong sign."}, "notes": ["r is in Voigt's notation, with x, y and z along a, b and c. Symmetry gives the entries that aren't listed, and all change sign in the inverted crystal.", "Each largest value is over all polarisations of the light and directions of the field. The field's sense, which isn't given, is the one that makes r positive, and its parts' signs follow that.", "A field E changes the refractive index n by −n³rE/2."], "structure": {"cell": {"a": 5.367, "c": 10.745}, "sites": [["Be", "2a", 0, 0, 0], ["Be", "2c", 0, 0.5, 0.25], ["Ge", "2b", 0, 0, 0.5], ["Si", "2d", 0, 0.5, 0.75], ["As", "8g", 0.2274, 0.2441, 0.1273]], "relaxed_in": "r²SCAN", "starting_structure": "a calculated one from the Open Quantum Materials Database"}, "values": {"largest_r_pm_per_V": 1.43, "largest_n3r_pm_per_V": 48.1, "largest_n3r_over_the_permittivity_along_the_field_pm_per_V": 4.19, "of_the_largest_r": {"light_polarised": "at θ = 59° from z and φ = 44° from x", "field": "at θ = 47° from z and φ = 47° from x", "electrons_part_pm_per_V": 1.82, "ions_part_pm_per_V": -0.39, "clamped_permittivity_along_the_field": 11.5, "vibrations_that_give_most": [{"frequency_cm-1": 517, "part_pm_per_V": -0.27, "kinetic_energy": "91% on Be"}, {"frequency_cm-1": 150, "part_pm_per_V": 0.2, "kinetic_energy": "62% on As and 32% on Ge"}, {"frequency_cm-1": 532, "part_pm_per_V": -0.16, "kinetic_energy": "87% on Be"}]}, "r_pm_per_V": {"r63": -1.33, "r41": -1.19, "r13": -0.02, "r51": 0.02}, "electrons_parts_pm_per_V": {"r63": -1.59, "r41": -1.59, "r13": 0.04, "r51": 0.04}, "ions_parts_pm_per_V": {"r63": 0.25, "r41": 0.4, "r13": -0.07, "r51": -0.02}, "refractive_indices_for_light_polarised": {"across c": 3.224, "along c": 3.224}}, "ground_state": {"method": "r²SCAN", "program": "dft", "energy_above_hull_meV_per_atom": 0, "magnetic_order": "none"}, "notes_on_the_results": {"notes": ["The electrons' response keeps r²SCAN's own gap, which is about 1.0 eV on its k-mesh, though a mesh can miss the band edges. The cell is clamped, as above its acoustic resonances, so the part that a piezoelectric strain adds is left out.", "The product n³r is largest for about the same light and field as r.", "The ratio of n³r to the clamped permittivity along the field is largest for about the same light and field as r.", "The remaining notes are on the crystal's structure and ground state.", "At its size, the gap in r²SCAN is typically 20 to 40% too narrow, by our tests, and can be under half the real one."]}, "run_times": {"this_property": ["r²SCAN DFPT Raman tensors and χ⁽²⁾ with their ground state (8 atoms, 5×5×5 k-mesh, 10×10×10 k-mesh for the density and further k-points of its own for the field's response): 7.0 min on 16 vCPUs (AMD EPYC).", "r²SCAN DFPT Γ-point phonons, permittivity and Born charges with their ground state (8 atoms, 128 k-points, 432-point k-mesh for the density and further k-points of its own for the field's response): 75 s on 16 vCPUs (AMD EPYC).", "Together these used 2.2 vCPU-hours."]}}